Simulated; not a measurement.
{"formula": "GeS2", "space_group": "P2_1/c", "property": "relaxed structure and ground state", "method": {"name": "r²SCAN+rVV10", "program": "dft", "in_general": "The crystal is relaxed with density functional theory in a plane-wave PAW code, using r²SCAN+rVV10, with spin. That is r²SCAN, a meta-GGA functional, with the nonlocal rVV10 term for dispersion forces. DFT starts from a learned potential's guess (PET-MAD or PET-OMat) where that lies near the starting structure, and from the starting structure too where the guess goes far. A few collinear magnetic orders are tried wherever a moment survives, and the relaxation keeps the starting symmetry unless such an order lowers it. All this is at 0 K, for perfectly ordered crystals, without zero-point energy, spin–orbit coupling or a Hubbard U."}, "values": {"volume_Å3_per_atom": 25.83, "density_g_per_cm3": 2.93, "formation_energy_eV_per_atom": -0.391, "cohesive_energy_eV_per_atom": 3.8, "band_gap_eV": 2.72, "least_direct_gap_eV": 2.72, "magnetic_order": "none"}, "structure": {"cell": {"a": 6.719, "b": 16.122, "c": 11.445, "beta": 90.79}, "sites": [["Ge", "4e", 0.1576, 0.1527, 0.279], ["Ge", "4e", 0.1734, 0.6925, 0.7761], ["Ge", "4e", 0.329, 0.1516, 0.7208], ["Ge", "4e", 0.3399, 0.5026, 0.7045], ["S", "4e", 0.0731, 0.1691, 0.5998], ["S", "4e", 0.1686, 0.6772, 0.2133], ["S", "4e", 0.1763, 0.6091, 0.622], ["S", "4e", 0.2213, 0.0364, 0.3779], ["S", "4e", 0.2727, 0.1129, 0.1053], ["S", "4e", 0.3293, 0.2442, 0.8633], ["S", "4e", 0.3332, 0.0257, 0.8006], ["S", "4e", 0.4202, 0.6677, 0.9019]], "relaxed_in": "r²SCAN+rVV10", "starting_structure": "a measured one from the Crystallography Open Database", "before_relaxation": {"space_group": "P2_1/c", "cell": {"a": 6.72, "b": 16.101, "c": 11.436, "beta": 90.88}, "sites": [["Ge", "4e", 0.157, 0.1531, 0.2787], ["Ge", "4e", 0.1734, 0.6927, 0.7777], ["Ge", "4e", 0.3286, 0.1514, 0.7202], ["Ge", "4e", 0.3396, 0.5026, 0.7057], ["S", "4e", 0.0728, 0.1681, 0.6], ["S", "4e", 0.1687, 0.6773, 0.2141], ["S", "4e", 0.1767, 0.6091, 0.6236], ["S", "4e", 0.221, 0.037, 0.3774], ["S", "4e", 0.2708, 0.1126, 0.1067], ["S", "4e", 0.3274, 0.2436, 0.8631], ["S", "4e", 0.3339, 0.0255, 0.7989], ["S", "4e", 0.4211, 0.6684, 0.902]]}}, "measured": ["Measured at an unlisted temperature: a = 6.720 Å, b = 16.101 Å, c = 11.436 Å and β = 90.88° (Dittmar and Schäfer, Acta Crystallographica B 31, 2060, 1975; COD 2106673). The relaxed volume is 0.2% larger. In the measured cell, the relaxed fractional coordinates put every atom within 0.03 Å of its measured place."], "notes_on_the_results": {"notes": ["Relaxed GeS₂: space group P2_1/c, 48 atoms in the primitive cell, 25.83 Å³ per atom, 2.93 g/cm³", "Neighbours: Ge1, Ge2, Ge3 and Ge4 have 4 S at 2.21 to 2.24 Å [GeS₄ tetrahedron, angles 96 to 116°]. S1, S2, S3, S4, S5, S6, S7 and S8 have 2 Ge at 2.21 to 2.24 Å (82 to 102° apart). The shortest Ge–Ge distance is 2.92 Å.", "The strongest bonds, judged by their lengths, form layers, and the shortest contact between those is S–S at 3.46 Å.", "DFT ends in this structure both from the starting structure and from a learned potential's guess.", "Formation energy: −0.391 eV per atom, from Ge (space group Fd-3m) and orthorhombic S₈ (space group Fddd).", "Magnetism: no moments survive from a start with parallel spins.", "Band gap (r²SCAN+rVV10): 2.72 eV, direct, at a point near k = (0, 0, 0.11). Here k is in the reciprocal axes of the conventional cell."]}, "run_times": {"this_calculation": ["The learned potential PET-MAD, first guess at the structure, which DFT may not use (48 atoms): 14 s on 4 vCPUs (Intel Xeon).", "r²SCAN+rVV10 single point, 2 runs (48 atoms, 8 k-points, spin-polarised): 16 to 17 s each on 16 vCPUs (AMD EPYC).", "r²SCAN+rVV10 relaxation, 4 runs (48 atoms): from 9 s (8 k-points, 2 steps) to 24 s (8 k-points, 8 steps) on 16 vCPUs (AMD EPYC), summing to 60 s.", "r²SCAN+rVV10 single point with band energies, 2 runs (48 atoms, 8 k-points): 25 s (bands at 15 k-points) and 73 s (bands at 37 k-points) on 16 vCPUs.", "Together these used 52 vCPU-minutes."]}}